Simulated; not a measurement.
{"formula": "Rb3BiNp2Se6", "space_group": "C2/m", "property": "effective masses", "method": {"name": "r²SCAN+rVV10 without spin–orbit coupling or phonons, as the bare bands' conductivity masses, averaged over each edge's carriers at 300 K", "program": "The DFT code and BoltzTraP2 26.3.1"}, "notes": ["A carrier's mass is the harmonic mean over directions.", "The distance to the next band is the least at one k-point, among the states within 0.1 eV of the edge.", "A density-of-states mass is that of one band with both spins which would hold as many carriers.", "The moments are held in their order, which a real crystal may have lost at 300 K. Another order, even of nearly the same energy, can halve or double a heavy mass.", "In reality an actinide's 5f bands are much changed by spin–orbit coupling and by correlation, which are left out, so the figures for any edge that is made of them are only a rough guide.", "Coordinates of k are in the reciprocal axes of the conventional cell.", "The remaining notes are on the crystal's structure and ground state.", "A partly filled 5f shell has several states in r²SCAN, and a calculation can end in one that is up to 0.1 eV per atom above the lowest, with another gap and another ranking of the magnetic orders.", "The ground state's moments on neptunium are the spins alone, without the orbital moments that spin–orbit coupling brings. The real moments on neptunium, and their order, may be quite different, or they may vanish.", "r²SCAN puts the filled 5f levels of neptunium too high and the empty ones too low, so the real gap may be much wider than r²SCAN's.", "The ground state's two gaps alone don't show whether spin–orbit coupling has inverted the bands.", "With spin–orbit coupling a gap in r²SCAN+rVV10 is usually too narrow, unless the bands are inverted, so it needn't be nearer the real one than the gap without.", "r²SCAN+rVV10 can choose the wrong magnetic order, or give one to a crystal that really has none."], "caution": "Some of these results are doubtful; see the notes after them.", "values": {"electron_mass_mₑ": 4.3, "electron_masses_by_direction_mₑ": {"at 5° from [101]": 2.9, "along b": 5.5, "along [10−1]": 5.6}, "electron_density_of_states_mass_mₑ": 4.4, "effective_density_of_conduction_states_at_300_K_per_cm3": 2.3e+20, "conduction_bottom_at": "zone-boundary point k = (0, 1, 0)", "distance_to_the_next_conduction_band_of_its_spin_eV": 0.0, "distance_to_the_conduction_bottom_of_the_other_spin_eV": 0.41, "hole_mass_mₑ": 4.6, "hole_masses_by_direction_mₑ": {"along b": 2.7, "at 15° from the normal to the bc plane": 5.5, "at 15° from c": 10}, "hole_density_of_states_mass_mₑ": 3.1, "effective_density_of_valence_states_at_300_K_per_cm3": 1.3e+20, "valence_top_at": "Γ", "distance_to_the_next_valence_band_of_its_spin_eV": 0.12, "distance_to_the_valence_top_of_the_other_spin_eV": 1.59}, "structure": {"cell": {"a": 7.52, "b": 12.932, "c": 8.269, "beta": 107.37}, "sites": [["Rb", "2a", 0, 0, 0], ["Rb", "4g", 0, 0.335, 0], ["Bi", "2d", 0, 0.5, 0.5], ["Np", "4h", 0, 0.1679, 0.5], ["Se", "4i", 0.2339, 0, 0.7023], ["Se", "8j", 0.2353, 0.3328, 0.7031]], "relaxed_in": "r²SCAN+rVV10", "starting_structure": "a calculated one from the Alexandria database"}, "ground_state": {"method": "r²SCAN+rVV10", "program": "dft", "energy_above_hull_meV_per_atom": 0, "magnetic_order": "ferromagnetic", "kind_of_order_is_decided_in_this_method": false}, "notes_on_the_results": {"notes": ["Spin–orbit coupling, which is left out, takes much of r²SCAN+rVV10's gap, so the real masses may be far from these, and even several times lighter.", "The gap of these bands, 1.23 eV, is well under HSE06's, 2.14, so their edges may be other states than the real ones, or have other shapes.", "A check of the slopes at some points suggests that the interpolation makes the electrons about 10% too heavy.", "The remaining notes are on the crystal's structure and ground state.", "The magnetic order is undecided, since the lowest states are too close to rank with confidence.", "The gap depends on the order: in r²SCAN+rVV10 and on the same k-points, another state, with opposed spins and no net moment, has a gap that is 0.08 eV wider."], "on_the_method": {"known_error": "We have no test on magnets or on bands as narrow as its electrons' and holes', whose masses depend strongly on the functional, and whose real carriers often hop as small polarons."}}, "run_times": {"this_property": ["r²SCAN+rVV10 single point with band energies, 6 runs (12 atoms, 160 k-points, spin-polarised): from 96 s (bands at 267 k-points) to 4.8 min (bands at 320 k-points) on 16 vCPUs, summing to 22 min.", "BoltzTraP2, band interpolation and Boltzmann transport (12 atoms, 14 bands, 577 irreducible k-points): 6 s on 4 vCPUs (AMD EPYC).", "Together these used 5.9 vCPU-hours."]}}